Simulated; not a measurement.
{"formula": "Ni5Ir2GaSi2", "space_group": "P4/mbm", "property": "electric field gradients and quadrupole couplings", "method": {"name": "r²SCAN", "program": "our DFT code", "known_error": "These runs use our DFT code's usual PAW data, as the ground state did."}, "notes": ["The gradients are for atoms at rest. Vzz is the tensor's principal value of largest size. A coupling is the size of eQVzz/h, for the isotope's tabulated quadrupole moment Q (Stone, IAEA, INDC(NDS)-0833, 2021). A site's number counts its element's sites in the structure's order.", "Spin–orbit coupling is left out, which can move the gradients at and beside Ir. In our tests it moved some heavy elements' by next to nothing, and Bi's in Bi₂Se₃ by over half.", "The gradients are those of the magnetic state, whose order, uneven filling of the orbitals or slight distortion can give a site a gradient or an asymmetry that the structure's symmetry forbids. Where it makes a site's atoms differ, the largest is given. An NQR line leaves out the hyperfine field of that order, which would split it."], "caution": "Some of these results are doubtful; see the notes after them.", "structure": {"cell": {"a": 8.115, "c": 3.605}, "sites": [["Ni", "2c", 0, 0.5, 0.5], ["Ni", "8j", 0.0708, 0.2026, 0.5], ["Ir", "4g", 0.1695, 0.6695, 0], ["Ga", "2a", 0, 0, 0], ["Si", "4g", 0.3745, 0.8745, 0]], "relaxed_in": "r²SCAN", "starting_structure": "a calculated one from the Alexandria database"}, "values": {"sites": {"Ni1": {"Vzz_1e21_V_per_m2": 3.99, "asymmetry": 0.14, "isotope": "61Ni", "quadrupole_coupling_size_MHz": 15.6, "highest_NQR_line_MHz": 7.84}, "Ni2": {"Vzz_1e21_V_per_m2": 3.45, "asymmetry": 0.65, "isotope": "61Ni", "quadrupole_coupling_size_MHz": 13.5, "highest_NQR_line_MHz": 7.22}, "Ir": {"Vzz_1e21_V_per_m2": -11.2, "asymmetry": 0.89, "Vzz_axis": "at right angles to c (towards a neighbouring Si)", "isotope": "191Ir", "quadrupole_coupling_size_MHz": 220, "highest_NQR_line_MHz": 124}, "Ga": {"Vzz_1e21_V_per_m2": -8.95, "asymmetry": 0.0, "isotope": "69Ga", "quadrupole_coupling_size_MHz": 37.0, "highest_NQR_line_MHz": 18.5}, "Si": {"Vzz_1e21_V_per_m2": 1.28, "asymmetry": 0.21}}}, "ground_state": {"method": "r²SCAN", "program": "our DFT code", "energy_above_hull_meV_per_atom": 81, "magnetic_order": "ferromagnetic", "kind_of_order_is_decided_in_this_method": false}, "notes_on_the_results": {"notes": ["By Löwdin's projections in our DFT code, Ir's d orbitals hold 8.15 electrons, and dxy + dx²−y² − (dxz + dyz)/2 − dz² is +0.15, with z along the axis of Vzz. These counts move charge from anions to cations, so they compare only between sites with like neighbours, and to about 0.03 electron. A positive imbalance makes Vzz more positive, but uneven p orbitals, which aren't counted, often outweigh it.", "The gradient at Ir is less sure than the known error says.", "The gradient at Ni1 and Ni2 is less sure than the known error says. In our repeats of gradients over 0.3 × 10²¹ V/m² that passed our other checks, our DFT code's and VASP's sizes differed by over a quarter at 17 of 48 sites of Ni, against 4% of the sites of most other elements.", "At Ni1, Ni2, Ga and Si, a coarser mesh of k-points may change the gradient by up to a quarter, or by 0.04 × 10²¹ V/m² where it is small.", "Where the asymmetry is near 1, Vzz's sign and axis say little.", "The remaining notes are on the crystal's structure and ground state.", "The magnetic order is undecided, since the lowest states are too close to rank with confidence. DFT often gives a metal weak moments that the real one lacks, so this one's may not be real."]}, "run_times": {"this_property": ["Our DFT code, r²SCAN single point with electric field gradients (20 atoms, 792 k-points, spin-polarised): 93 s on 16 vCPUs (Intel Xeon).", "Our DFT code, r²SCAN single point with electric field gradients on a coarser k-mesh as a check (20 atoms, 400 k-points, spin-polarised): 4.6 min on 4 vCPUs (Intel Xeon).", "Our DFT code, r²SCAN single point (20 atoms, 400 k-points, spin-polarised): 1.9 min on 16 vCPUs (Intel Xeon).", "Together these used 75 vCPU-minutes."]}}